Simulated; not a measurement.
{"material": "amorphous SiO₂/largely crystalline HfO₂ with an oxide layer of C, at 10.9×10¹⁴ cations/cm²", "family": "thinner and thicker dipole layers between amorphous silica and largely crystalline hafnia", "design": {"dopant": "C", "codopant": null, "share": 50, "cations": 12}, "added_cations_1e14_per_cm2": {"C": 10.88}, "method": "Learned potentials made this structure. NEP89 quenched the two films, and PET-MAD relaxed them, and then, with every mass set to 25 u, melted the middle of the stack at 5000 K, held it at 3200 K for 4.5 ps, cooled it to 1400 K in 9 ps and then to 100 K, and relaxed it. r²SCAN at 500 eV (PAW, Γ point, dipole correction) then relaxed it for up to 12 steps, towards 0.12 eV/Å. Atoms tagged 0 stayed where the potentials put them, and those tagged 2 moved as one body. The undoped stacks' and crystalline oxides' values were calculated beforehand in the DFT code, with the same PAW files. A threshold shift is the vacuum step of a blank, which is the same stack with a layer of HfO₂, less this stack's. In trials with C alone, at eight cations a cell, no chain of bonds joined the silica to the hafnia in 12 of 16 cells. The shift of such a cell is that of two separate faces with the oxide between them, and not of a bonded gate stack. About half of the carbon was free CO₂. The blank's layer has as many cations as this one. What HSE06 adds to the blank is taken from a blank with eight. No cell was tested for whether bonds still join the silica to the hafnia.", "check_against_measurements": "At this dose the method failed its check. With La, Al and Y, mean shifts from the blank were 0.37 V off, where predicting no shift gives 0.29, though the three came out in the measured order. From the stack with no layer, which wasn't the check's zero, they were 0.20 V off. The measured values were interpolated or scaled from other doses, and the other elements and quantities are unchecked at this one. No measured shift was compared for C.", "limits": "There is no silicon channel, gate metal or fixed charge, and the layer was put at the interface by hand. The potentials have no explicit long-range electrostatics. PET-MAD's energies favour large dipoles more than r²SCAN's do, so it probably exaggerates differences between layers. The slab's free faces can set its gap. The melt's height is fixed by an assumed volume for each oxide, which the added thickness mostly repeats.", "note": "This is one small glass. Its step scatters from glass to glass by 0.6 to 1.2 V, depending on the layer, so only the mean of many is a prediction. A state's shares are as the DFT code divides it among the atoms, and another division would give other shares.", "zero_of_the_shifts": "The blank only adds HfO₂ to HfO₂, which should shift nothing, yet its vacuum step lies 0.41 ± 0.05 V from that of the stack with no layer, for an unknown cause. So the zero of these shifts is unsure by about that much, and those from the blank were mostly more negative than the measured ones.", "r2SCAN": {"vacuum_step_hafnia_less_silica_eV": -0.712, "slab_gap_eV": 4.121, "highest_filled_state_shares": {"O": 0.94, "Si": 0.0, "Hf": 0.06, "C": 0.0}, "lowest_empty_state_shares": {"O": 0.4, "Si": 0.0, "Hf": 0.58, "C": 0.01}, "threshold_shift_V": -0.337, "largest_force_left_eV_per_angstrom": 0.65, "dopants": {"C": {"effective_coordination_number": 2.16, "oxygen_bond_angstrom": 1.182, "share_of_its_oxygens_on_Si": 0.0, "share_of_its_oxygens_on_Hf": 0.27}}, "Si_O_Si_bridges": 48, "oxygens_on_one_Si": 0, "O_O_bonds": 0}, "structure_from_the_learned_potentials": {"cell_angstrom": [10.5, 10.5, 32.0], "elements": "O O Si O O Si O O O O Si Si O Si O O Si Si Si O Si O O O Si Si O O O O Si Si O O O O Si O O O O O Si O Si Si O Si O O O O Si O O O O O O O O Si O Si Si Si O O Si O O O O O Hf O O O O O O Hf Hf Hf Hf O Hf Hf O O O O O O O Hf O Hf O O O O O O Hf O Hf Hf O O Hf O Hf O O O O O Hf Hf Hf O O Hf O O O Hf O O O Hf Hf O O Hf O O O O Hf Hf O O O O C O O O O O O C C O O O C C C O C O O O O O C O C C O C O C O O O O", "tags": "100111001101111001110010100101000110100000010100001100010110011111110101211221212111122111112222212112211222112221221111111122221112212212112222111111111111111111111111111111111111", "positions_angstrom": [[10.422, 6.52, 9.496], [4.109, 6.675, 7.298], [1.584, 4.051, 7.822], [9.181, 9.98, 11.892], [7.781, 6.305, 10.446], [1.857, 2.918, 10.344], [2.352, 7.379, 5.545], [8.678, 5.124, 7.438], [2.223, 1.619, 9.458], [8.76, 3.484, 9.492], [1.629, 8.667, 6.266], [9.408, 6.241, 10.798], [1.322, 9.556, 12.234], [1.135, 7.692, 9.295], [6.511, 0.384, 11.912], [1.655, 8.47, 7.892], [7.398, 9.168, 8.354], [2.904, 9.587, 11.746], [7.97, 0.316, 11.175], [3.692, 5.432, 12.1], [3.836, 0.393, 6.123], [2.869, 3.189, 7.354], [3.477, 8.132, 12.179], [0.127, 3.354, 7.657], [3.64, 6.838, 11.23], [7.943, 5.652, 6.074], [7.91, 9.407, 5.254], [0.379, 8.96, 9.993], [6.96, 10.434, 7.434], [2.429, 7.028, 10.102], [5.672, 6.67, 7.718], [6.789, 10.482, 5.814], [5.194, 10.15, 5.573], [3.137, 9.819, 10.115], [3.835, 0.25, 12.426], [5.534, 3.272, 6.48], [10.426, 8.993, 11.55], [0.074, 8.82, 5.778], [6.182, 8.06, 8.414], [6.534, 6.389, 6.387], [7.602, 4.289, 5.202], [2.514, 9.981, 5.871], [3.943, 3.288, 6.124], [4.788, 1.313, 10.188], [9.007, 8.393, 5.98], [5.066, 1.151, 11.807], [3.984, 0.674, 7.729], [2.973, 6.073, 6.292], [8.116, 2.613, 7.105], [3.692, 1.853, 5.369], [0.43, 2.625, 11.035], [1.756, 4.241, 9.416], [9.042, 3.619, 7.953], [3.614, 4.779, 5.47], [7.008, 1.477, 5.169], [5.143, 6.917, 10.604], [8.846, 6.849, 5.428], [3.07, 3.177, 11.341], [9.528, 4.741, 11.506], [8.65, 8.45, 7.579], [5.913, 5.393, 8.686], [3.551, 0.698, 9.309], [8.48, 1.893, 11.341], [9.414, 3.181, 10.932], [4.419, 3.956, 11.8], [6.244, 5.768, 10.245], [9.872, 7.444, 11.845], [5.802, 4.426, 11.046], [7.038, 2.917, 5.939], [7.751, 9.936, 9.774], [1.665, 5.462, 7.043], [5.086, 2.623, 12.561], [0.432, 6.03, 26.824], [6.222, 6.916, 20.052], [2.475, 4.287, 22.742], [8.072, 7.771, 24.816], [5.352, 0.776, 25.011], [0.91, 4.247, 21.22], [8.117, 2.519, 26.77], [3.813, 4.308, 21.153], [0.427, 2.53, 26.83], [7.933, 6.268, 19.576], [2.562, 7.863, 22.716], [10.466, 6.073, 21.556], [4.924, 6.08, 21.372], [0.425, 9.533, 26.831], [6.825, 4.271, 26.397], [7.652, 7.878, 22.783], [9.213, 9.445, 23.116], [6.612, 6.071, 22.676], [8.723, 7.512, 21.166], [6.343, 4.334, 20.751], [8.073, 4.268, 24.812], [8.117, 9.516, 26.776], [5.352, 4.276, 25.007], [1.574, 7.781, 26.402], [0.102, 0.778, 25.014], [2.733, 0.667, 22.654], [2.822, 7.787, 24.815], [4.008, 2.595, 23.186], [10.276, 3.738, 17.26], [8.072, 0.768, 24.818], [5.352, 7.779, 25.009], [6.696, 9.57, 22.525], [4.961, 2.585, 21.389], [0.1, 7.78, 25.015], [4.237, 2.526, 25.297], [6.823, 7.771, 26.4], [6.729, 2.414, 22.43], [8.637, 7.813, 18.379], [1.572, 0.781, 26.405], [8.122, 6.015, 26.771], [9.488, 2.525, 25.299], [9.228, 2.713, 23.068], [5.676, 2.524, 26.824], [2.868, 9.532, 26.775], [8.818, 4.812, 20.93], [7.329, 1.261, 14.642], [7.826, 4.354, 22.643], [0.011, 9.612, 21.411], [0.073, 2.397, 21.532], [1.492, 2.448, 22.938], [7.742, 3.515, 14.288], [7.802, 0.672, 22.724], [2.823, 4.279, 24.811], [2.873, 6.031, 26.766], [2.87, 2.534, 26.773], [9.49, 6.025, 25.298], [1.399, 9.621, 22.907], [1.239, 8.812, 16.563], [3.964, 5.985, 23.206], [9.486, 9.528, 25.302], [6.821, 0.771, 26.402], [3.668, 7.509, 21.118], [5.679, 6.024, 26.821], [4.24, 6.028, 25.293], [9.2, 5.925, 23.202], [0.102, 4.276, 25.013], [1.44, 6.009, 22.994], [3.866, 9.515, 23.225], [1.577, 4.278, 26.4], [4.235, 9.528, 25.3], [5.675, 9.524, 26.828], [2.823, 0.785, 24.818], [0.346, 3.967, 14.309], [10.186, 2.503, 19.212], [2.595, 6.306, 15.994], [7.237, 4.408, 18.704], [9.112, 0.784, 21.243], [0.921, 0.593, 16.305], [2.981, 6.93, 15.1], [4.165, 0.059, 16.225], [1.163, 0.763, 21.074], [6.873, 10.411, 18.552], [10.392, 4.98, 14.64], [10.303, 8.957, 19.317], [7.117, 6.291, 16.563], [3.946, 1.01, 21.094], [6.537, 3.771, 19.542], [6.265, 5.746, 15.991], [8.354, 8.638, 14.429], [2.196, 5.662, 16.876], [9.784, 7.862, 18.989], [4.11, 7.91, 18.066], [9.949, 5.995, 14.985], [0.938, 7.808, 21.373], [7.34, 8.211, 14.067], [5.411, 5.201, 15.434], [4.479, 1.174, 16.166], [4.785, 2.291, 16.117], [3.473, 8.732, 18.581], [1.076, 9.95, 16.429], [10.218, 6.655, 19.329], [7.527, 2.387, 14.459], [7.273, 0.202, 17.504], [10.241, 3.123, 18.226], [5.973, 2.663, 19.378], [9.372, 9.062, 14.785], [6.463, 10.134, 19.602], [2.832, 9.568, 19.063]]}, "structure_after_r2SCAN": {"cell_angstrom": [10.5, 10.5, 32.0], "elements": "O O Si O O Si O O O O Si Si O Si O O Si Si Si O Si O O O Si Si O O O O Si Si O O O O Si O O O O O Si O Si Si O Si O O O O Si O O O O O O O O Si O Si Si Si O O Si O O O O O Hf O O O O O O Hf Hf Hf Hf O Hf Hf O O O O O O O Hf O Hf O O O O O O Hf O Hf Hf O O Hf O Hf O O O O O Hf Hf Hf O O Hf O O O Hf O O O Hf Hf O O Hf O O O O Hf Hf O O O O C O O O O O O C C O O O C C C O C O O O O O C O C C O C O C O O O O", "tags": "100111001101111001110010100101000110100000010100001100010110011111110101211221212111122111112222212112211222112221221111111122221112212212112222111111111111111111111111111111111111", "positions_angstrom": [[10.438, 6.497, 9.494], [4.109, 6.675, 7.298], [1.584, 4.051, 7.822], [9.193, 9.948, 11.895], [7.797, 6.27, 10.446], [1.869, 2.892, 10.332], [2.352, 7.379, 5.545], [8.678, 5.124, 7.438], [2.236, 1.593, 9.452], [8.765, 3.479, 9.492], [1.629, 8.667, 6.266], [9.423, 6.216, 10.794], [1.341, 9.517, 12.229], [1.148, 7.677, 9.295], [6.533, 0.358, 11.928], [1.655, 8.47, 7.892], [7.398, 9.168, 8.354], [2.923, 9.555, 11.744], [7.988, 0.289, 11.18], [3.71, 5.393, 12.084], [3.836, 0.393, 6.123], [2.869, 3.189, 7.354], [3.496, 8.102, 12.177], [0.127, 3.354, 7.657], [3.656, 6.809, 11.23], [7.943, 5.652, 6.074], [7.91, 9.407, 5.254], [0.385, 8.936, 9.995], [6.96, 10.434, 7.434], [2.446, 7.015, 10.097], [5.672, 6.67, 7.718], [6.789, 10.482, 5.814], [5.194, 10.15, 5.573], [3.153, 9.791, 10.114], [3.857, 0.213, 12.426], [5.534, 3.272, 6.48], [10.439, 8.962, 11.555], [0.074, 8.82, 5.778], [6.182, 8.06, 8.414], [6.534, 6.389, 6.387], [7.602, 4.289, 5.202], [2.514, 9.981, 5.871], [3.943, 3.288, 6.124], [4.805, 1.278, 10.191], [9.007, 8.393, 5.98], [5.085, 1.116, 11.809], [3.984, 0.674, 7.729], [2.973, 6.073, 6.292], [8.116, 2.613, 7.105], [3.692, 1.853, 5.369], [0.438, 2.599, 11.009], [1.77, 4.222, 9.415], [9.042, 3.619, 7.953], [3.614, 4.779, 5.47], [7.008, 1.477, 5.169], [5.164, 6.893, 10.618], [8.846, 6.849, 5.428], [3.082, 3.143, 11.331], [9.542, 4.713, 11.504], [8.65, 8.45, 7.579], [5.913, 5.393, 8.686], [3.564, 0.672, 9.311], [8.495, 1.864, 11.324], [9.425, 3.155, 10.924], [4.433, 3.921, 11.781], [6.258, 5.745, 10.243], [9.882, 7.416, 11.842], [5.812, 4.389, 11.024], [7.038, 2.917, 5.939], [7.761, 9.917, 9.776], [1.665, 5.462, 7.043], [5.091, 2.593, 12.553], [0.492, 5.631, 26.684], [6.311, 6.496, 19.922], [2.544, 3.888, 22.6], [8.133, 7.372, 24.675], [5.412, 0.377, 24.87], [0.992, 3.845, 21.082], [8.177, 2.12, 26.629], [3.89, 3.891, 21.011], [0.487, 2.131, 26.689], [8.015, 5.894, 19.401], [2.646, 7.461, 22.574], [10.553, 5.674, 21.412], [4.996, 5.657, 21.231], [0.485, 9.134, 26.69], [6.885, 3.871, 26.256], [7.745, 7.466, 22.632], [9.285, 9.037, 22.974], [6.68, 5.674, 22.542], [8.808, 7.122, 21.0], [6.423, 3.898, 20.624], [8.133, 3.869, 24.671], [8.177, 9.117, 26.635], [5.412, 3.876, 24.866], [1.635, 7.382, 26.261], [0.162, 0.379, 24.873], [2.81, 0.266, 22.504], [2.883, 7.388, 24.674], [4.078, 2.189, 23.042], [9.898, 3.187, 17.01], [8.133, 0.368, 24.677], [5.412, 7.38, 24.868], [6.782, 9.155, 22.354], [5.04, 2.173, 21.261], [0.16, 7.381, 24.874], [4.297, 2.127, 25.156], [6.883, 7.372, 26.26], [6.801, 1.988, 22.304], [8.807, 7.422, 18.202], [1.633, 0.381, 26.264], [8.182, 5.616, 26.63], [9.548, 2.126, 25.158], [9.306, 2.337, 22.915], [5.736, 2.125, 26.684], [2.928, 9.133, 26.634], [8.884, 4.444, 20.785], [6.989, 1.205, 14.81], [7.905, 3.962, 22.497], [0.097, 9.214, 21.276], [0.159, 1.997, 21.397], [1.56, 2.046, 22.804], [7.467, 3.467, 14.591], [7.876, 0.253, 22.585], [2.884, 3.88, 24.67], [2.933, 5.632, 26.625], [2.93, 2.135, 26.632], [9.55, 5.626, 25.158], [1.468, 9.232, 22.772], [1.319, 8.649, 16.502], [4.036, 5.58, 23.058], [9.546, 9.128, 25.161], [6.882, 0.372, 26.261], [3.736, 7.074, 20.962], [5.74, 5.625, 26.68], [4.3, 5.628, 25.152], [9.268, 5.544, 23.052], [0.162, 3.876, 24.872], [1.512, 5.602, 22.858], [3.937, 9.112, 23.072], [1.638, 3.879, 26.259], [4.296, 9.129, 25.159], [5.735, 9.125, 26.687], [2.883, 0.386, 24.677], [0.038, 3.487, 14.044], [10.182, 2.164, 19.074], [2.189, 5.874, 15.646], [7.366, 3.966, 18.601], [9.206, 0.387, 21.119], [0.889, 0.397, 16.868], [2.466, 6.543, 14.74], [4.456, 0.168, 16.66], [1.252, 0.364, 20.917], [7.585, 10.234, 18.463], [10.128, 4.523, 14.376], [10.452, 8.549, 19.181], [6.858, 6.118, 16.99], [4.034, 0.606, 20.944], [6.66, 3.326, 19.429], [5.999, 5.763, 16.293], [8.35, 8.279, 14.585], [1.894, 5.188, 16.537], [9.934, 7.448, 18.846], [3.962, 7.212, 17.91], [9.73, 5.56, 14.714], [1.023, 7.412, 21.258], [7.357, 7.721, 14.357], [5.158, 5.413, 15.593], [4.608, 1.316, 16.563], [4.752, 2.466, 16.453], [3.504, 8.143, 18.44], [1.098, 9.769, 16.694], [10.354, 6.25, 19.198], [7.223, 2.336, 14.699], [8.169, 0.2, 17.564], [10.045, 2.679, 18.033], [6.122, 2.202, 19.262], [9.339, 8.846, 14.806], [6.994, 9.779, 19.359], [3.036, 9.088, 18.918]]}, "run_times": ["melt and quench of 2 cells with the learned potential PET-MAD, 64 runs (180 atoms): 2,877 to 6,051 s each on 4 vCPUs (AMD EPYC, Intel Xeon).", "r²SCAN relaxation, 117 runs (180 atoms): 285 to 1,718 s each on 16 vCPUs (AMD EPYC, Intel Xeon).", "HSE06 single point, 3 runs (180 atoms): 545 to 676 s each on 16 vCPUs (AMD EPYC).", "r²SCAN relaxation, 4 runs (180 atoms): 902 to 1,943 s each on 16 vCPUs (AMD EPYC, Intel Xeon)."]}